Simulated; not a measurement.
{"formula": "Ba3Ga2Sb4", "space_group": "C2/m", "property": "Mössbauer parameters", "of": {"nucleus": "121Sb"}, "method": {"name": "r²SCAN+rVV10", "program": "dft", "known_error": "In our tests its isomer shifts missed 16 measured ones by 0.5 mm/s on average, and its quadrupole couplings missed 83 measured ones of various elements, three of them Sb's, by 10% in the median."}, "notes": ["The parameters are for atoms at rest. Velocities are for the γ ray of 37.13 keV. The coupling is eQVzz, for the ground level's tabulated quadrupole moment Q of −543 mb (Stone, IAEA, INDC(NDS)-0833, 2021). A site's number counts its element's sites in the structure's order.", "The isomer shift is against InSb, from the density at the nucleus by a straight line that is fitted to the measured shifts of 16 sites. In our tests that line put InSb itself at +0.47 mm/s, and not at zero. How well it ranks similar crystals hasn't been tested.", "Spin–orbit coupling is left out, which can move the gradients at and beside Sb. In our tests it moved some heavy elements' by next to nothing, and Bi's in Bi₂Se₃ by over half."], "structure": {"cell": {"a": 17.307, "b": 4.67, "c": 8.13, "beta": 109.77}, "sites": [["Ba", "2a", 0, 0, 0], ["Ba", "4i", 0.1347, 0, 0.5574], ["Ga", "4i", 0.333, 0, 0.0226], ["Sb", "4i", 0.2137, 0, 0.1832], ["Sb", "4i", 0.4773, 0, 0.2921]], "relaxed_in": "r²SCAN+rVV10", "starting_structure": "a calculated one from the Open Quantum Materials Database"}, "values": {"sites": {"Sb1": {"isomer_shift_mm_per_s": 0.31, "quadrupole_coupling_mm_per_s": -5.99, "Vzz_1e21_V_per_m2": 13.7, "asymmetry": 0.55, "Vzz_axis": "along b"}, "Sb2": {"isomer_shift_mm_per_s": -0.09, "quadrupole_coupling_mm_per_s": -16.32, "Vzz_1e21_V_per_m2": 37.2, "asymmetry": 0.3, "Vzz_axis": "at 20° to its shortest bond (to Ga)"}}, "mean_isomer_shift_mm_per_s": 0.11}, "ground_state": {"method": "r²SCAN+rVV10", "program": "dft", "energy_above_hull_meV_per_atom": 51, "magnetic_order": "none"}, "notes_on_the_results": {"notes": ["By Löwdin's projections, Sb1's valence shell holds 1.51 s and 3.62 p electrons, of which the p orbital along the axis of Vzz holds 1.11 electrons, and the two across it 1.26 each on average; Sb2's valence shell holds 1.54 s and 3.67 p electrons, of which the p orbital along the axis of Vzz holds 0.97 electrons, and the two across it 1.35 each on average. These counts move charge from anions to cations, so they compare only between sites with like neighbours, and to about 0.03 electron. In our tests such counts followed large changes of a gradient, but not always those of about 10%. In a few test crystals an s electron was worth about −19 mm/s of shift, and a p electron +1."]}, "run_times": {"this_property": ["r²SCAN+rVV10 single point with electric field gradients, 2 runs (9 atoms): 21 s (648 k-points) and 25 s (1,280 k-points) on 16 vCPUs (AMD EPYC).", "r²SCAN+rVV10 single point (9 atoms, 324 k-points): 23 s on 16 vCPUs (AMD EPYC).", "Together these used 18 vCPU-minutes."]}}